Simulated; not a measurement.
{"formula": "K2Pb2Te2S", "space_group": "C2/m", "property": "relaxed structure and formation energy", "method": {"name": "r²SCAN+rVV10", "program": "dft"}, "notes": ["A learned potential took the relaxation's first steps, and DFT finished it. No distortion of lower symmetry was looked for, except any that an order of spins or orbitals brings, so the crystal may be unstable against one.", "The values with spin–orbit coupling rest on a further run, with no atom moved. All the others leave it out. In our tests on four compounds of Pb, formation energies lay 0.12 eV per atom below measured enthalpies on average without the coupling, and 0.03 below with it.", "The hull is built from a list of measured and predicted phases of these elements, in the same method. Most of those were relaxed by a learned potential and then loosely by DFT, which in a few left the potential's cell as it was.", "Without spin–orbit coupling, which lowers free atoms of Tl, Pb, Bi and Po, the cohesive energy is too high.", "The formation energy is relative to bcc K, fcc Pb, trigonal Te and orthorhombic S₈.", "Our list of phases has no other structure of this formula, so none was compared.", "Without spin–orbit coupling, the gap in r²SCAN+rVV10 of a compound of Pb, Bi or Po can be far wider than the real one, as it is in PbTe and Bi₂Te₃.", "With spin–orbit coupling a gap in r²SCAN+rVV10 is usually too narrow, so it needn't be nearer the real one than the gap without."], "values": {"formation_energy_eV_per_atom": -0.776, "energy_above_hull_meV_per_atom": 89, "cohesive_energy_eV_per_atom": 3.08, "band_gap_eV": 0.94, "gap_is_direct": false, "least_direct_gap_eV": 1.27, "density_g_per_cm3": 5.02, "volume_Å3_per_atom": 36.83, "magnetic_order": "none", "formation_energy_with_spin_orbit_eV_per_atom": -0.732, "band_gap_with_spin_orbit_eV": 0.51, "least_direct_gap_with_spin_orbit_eV": 0.88, "dimensions_of_bonding": 3, "is_polar": false, "nearest_neighbours_Å": {"Pb–S": 2.8, "Pb–Te": 3.06, "K–S": 3.14}, "neighbours": {"K": "2 S at 3.14 Å (97° apart), 1 K at 3.62 Å and 4 Te (2 at 3.62 and 2 at 3.85 Å) [KS₂Te₄ trigonal prism]", "Pb": "1 S at 2.80 Å and 3 Te (1 at 3.06 and 2 at 3.20 Å) [PbSTe₃, with angles of 93, 95, 98 and 131°]", "Te": "3 Pb (1 at 3.06 and 2 at 3.20 Å) and 4 K (2 at 3.62 and 2 at 3.85 Å)", "S": "2 Pb at 2.80 Å (180° apart) and 4 K at 3.14 Å"}, "lowest_mixture_of_other_formulas": [{"formula": "K6PbTe4", "space_group": "P6_3mc", "share_of_atoms": 0.349, "formation_energy_eV_per_atom": -1.085, "structure_is_by_analogy": true}, {"formula": "K2Pb2S3", "space_group": "Fdd2", "share_of_atoms": 0.333, "formation_energy_eV_per_atom": -0.993, "structure_is_from": "our own calculations"}, {"formula": "PbTe", "space_group": "Fm-3m", "share_of_atoms": 0.318, "formation_energy_eV_per_atom": -0.489, "structure_is_from": "the Materials Project"}], "energy_above_that_mixture_meV_per_atom": 89}, "structure": {"cell": {"a": 16.019, "b": 4.705, "c": 7.638, "beta": 116.41}, "sites": [["K", "4i", 0.4748, 0, 0.2445], ["Pb", "4i", 0.1906, 0, 0.2538], ["Te", "4i", 0.158, 0, 0.6189], ["S", "2a", 0, 0, 0]], "relaxed_in": "r²SCAN+rVV10", "before_relaxation": {"source": "a calculated one from the Alexandria database", "space_group": "C2/m", "cell": {"a": 16.145, "b": 4.76, "c": 8.214, "beta": 118.21}, "sites": [["K", "4i", 0.4693, 0, 0.2315], ["Pb", "4i", 0.1907, 0, 0.2719], ["Te", "4i", 0.1569, 0, 0.6119], ["S", "2a", 0, 0, 0]]}}, "notes_on_the_results": {"notes": ["Through its 3 Te and 1 S, Pb shares edges with 2 Pb, and corners with 3 Pb (Pb–Te/S–Pb 95 to 180°). That count leaves out K.", "No moments survive from a start with parallel spins.", "The band gap is indirect, from a point near k = (1, 0.11, 0) to the zone-boundary point k = (0, 0, 0.5). The least direct gap lies at a point near k = (0.36, 0.14, −0.56). Here k is in the reciprocal axes of the conventional cell."], "on_the_method": {"known_error": "On compounds with a large volume per atom in our tests, it missed measured formation enthalpies by 0.06 eV per atom and volumes by 1.7% on average. Its competing phases and elements may have used any of our builds. Put on one zero, their energies agreed within 0.13 meV per atom in nine of ten, but about one magnetic run in fifty ended in another state."}}, "run_times": {"relaxation_and_ground_state": ["The learned potential PET-MAD, first guess at the structure, which DFT may not use (7 atoms): 13 s on 4 vCPUs (AMD EPYC).", "r²SCAN+rVV10 single point, 2 runs (7 atoms): 7 s (24 k-points) and 23 s (45 k-points, spin-polarised) on 4 vCPUs (Intel Xeon).", "r²SCAN+rVV10 relaxation (7 atoms, 45 k-points, 9 steps): 39 s on 4 vCPUs (Intel Xeon).", "r²SCAN+rVV10 relaxation (7 atoms, 144 k-points, 6 steps): 7 s on 16 vCPUs (AMD EPYC).", "r²SCAN+rVV10 single point with band energies, 4 runs (7 atoms, 45 k-points): from 11 s (bands at 30 k-points) to 24 s (bands at 61 k-points) on 4 vCPUs, summing to 63 s.", "r²SCAN+rVV10+SOC single point with band energies, 2 runs (7 atoms, 24 k-points): 5 s (with a search for the band edges over many further k-points) and 7 s (bands at 14 k-points) on 16 vCPUs.", "Together these used 15 vCPU-minutes."]}}